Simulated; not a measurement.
{"material": "amorphous Ge₁O₁.₄₅N₀.₃₆ on GaN", "family": "amorphous insulators on GaN and silicon carbide", "design": {"channel": "GaN", "host": "Ge", "guest": null, "share": 0.5, "nitrogen": 0.2}, "what": "one periodic stack of amorphous Ge₁O₁.₄₅N₀.₃₆ and GaN(0001), with two interfaces", "formula": "Ga120Ge44H18N138O70", "method": "Quenched from the melt with the learned potential PET-MAD, and partly relaxed in r²SCAN with the channel's inner planes held. The barriers use this stack's line-up, HSE06 edges for the channel, and dielectric-dependent PBE0 edges for the vibrating glass. The channel is two mirrored halves, whose backs are capped with hydrogen and face each other across a gap.", "check_against_measurements": {"summary": "Barriers for holes were compared with 18 photoemission values from three groups, mostly of simple oxides on GaN. A change of insulator within one group's values was 0.63 eV off, against 1.03 eV for predicting no change, but among the metal oxides alone it was hardly better than predicting no change. Barriers for electrons failed the same check (1.6 eV off, no better than no change), and oxynitrides, the interface's own dipole and the other properties are unchecked.", "properties": {"barrier for holes": {"bar": "missed, with an error in a change of 0.63 eV, where 0.5 was allowed and predicting no change gives 1.03", "least_change_taken_as_resolved": "0.65 eV"}}, "failed": {"barrier for electrons": "an error in a change of 1.63 eV, against a bar of 0.50 and 1.60 for predicting no change"}}, "known_limit": "Against 12 measured cases on GaN and SiC, ten of this method's conduction edges were within about 0.8 eV, as often high as low. MgO's was about 3 eV too low, and that of an oxide of Al and Ti 1.5 eV too high. So a change in the barrier for electrons between insulators was no better than predicting none.", "caveats": ["By our own rule, a cell is partly crystallised if its cations' strongest Bragg peak is over half a perfect crystal's. Glassy ones have 0.15 to 0.4 of it, and some lie between.", "The hybrid's gaps of these glasses can miss those of real films by about 2 eV either way. Silica's is 9.9 eV against a measured 8.9 (Afanas'ev and Stesmans, 2000), and MgO's barriers on GaN are 2.3 eV for holes and 0.1 for electrons, against a measured 1.2 and 2.8 (Supardan and colleagues, 2019)."], "quench_ps": 13.8, "partly_crystallised": false, "strongest_bragg_peak_of_the_cations": 0.268, "barriers_ev": {"electrons": 0.941, "holes": 0.831}, "r2scan_gap_at_one_k_point_ev": 1.317, "largest_force_left_ev_angstrom": 0.082, "structure_from_learned_potential": {"lattice_angstrom": [[9.567, 5.524, 0.0], [-9.567, 5.524, 0.0], [0.0, 0.0, 49.865]], "sites_fractional": [["Ga", 0.994, 0.5026, 0.5618], ["Ga", 0.1693, 0.8368, 0.564], ["Ga", 0.9968, 0.9996, 0.5608], ["Ga", 0.1629, 0.3336, 0.5602], ["Ga", 0.3258, 0.658, 0.5623], ["Ga", 0.3288, 0.1698, 0.5621], ["Ga", 0.5003, 0.5022, 0.5627], ["Ga", 0.6568, 0.8326, 0.5651], ["Ga", 0.4959, 0.0027, 0.5611], ["Ga", 0.6645, 0.3351, 0.563], ["Ga", 0.8333, 0.6708, 0.5614], ["Ga", 0.8307, 0.168, 0.5613], ["N", 0.1641, 0.6686, 0.5503], ["N", 0.3307, 0.0037, 0.5495], ["N", 0.1621, 0.1669, 0.549], ["N", 0.3321, 0.4962, 0.5486], ["N", 0.4918, 0.8317, 0.5502], ["N", 0.4976, 0.3339, 0.5503], ["N", 0.6654, 0.672, 0.5503], ["N", 0.8268, 0.9966, 0.5505], ["N", 0.6634, 0.1682, 0.5493], ["N", 0.8276, 0.5016, 0.5489], ["N", 0.0029, 0.8361, 0.5493], ["N", 0.997, 0.3358, 0.5493], ["Ga", 0.1666, 0.6675, 0.511], ["Ga", 0.3324, 0.0, 0.5105], ["Ga", 0.1664, 0.1666, 0.51], ["Ga", 0.3339, 0.4997, 0.51], ["Ga", 0.4991, 0.8329, 0.5109], ["Ga", 0.5002, 0.3338, 0.5109], ["Ga", 0.6665, 0.6679, 0.511], ["Ga", 0.8317, 0.9985, 0.5109], ["Ga", 0.6659, 0.1672, 0.5104], ["Ga", 0.8322, 0.5, 0.5103], ["Ga", 0.001, 0.8334, 0.5104], ["Ga", 0.9995, 0.3339, 0.5102], ["N", 0.0, 0.5, 0.4978], ["N", 0.1667, 0.8333, 0.4978], ["N", 0.0, 0.0, 0.4978], ["N", 0.1667, 0.3333, 0.4978], ["N", 0.3333, 0.6667, 0.4978], ["N", 0.3333, 0.1667, 0.4978], ["N", 0.5, 0.5, 0.4978], ["N", 0.6667, 0.8333, 0.4978], ["N", 0.5, 0.0, 0.4978], ["N", 0.6667, 0.3333, 0.4978], ["N", 0.8333, 0.6667, 0.4978], ["N", 0.8333, 0.1667, 0.4978], ["Ga", 0.0, 0.5, 0.4585], ["Ga", 0.1667, 0.8333, 0.4585], ["Ga", 0.0, 0.0, 0.4585], ["Ga", 0.1667, 0.3333, 0.4585], ["Ga", 0.3333, 0.6667, 0.4585], ["Ga", 0.3333, 0.1667, 0.4585], ["Ga", 0.5, 0.5, 0.4585], ["Ga", 0.6667, 0.8333, 0.4585], ["Ga", 0.5, 0.0, 0.4585], ["Ga", 0.6667, 0.3333, 0.4585], ["Ga", 0.8333, 0.6667, 0.4585], ["Ga", 0.8333, 0.1667, 0.4585], ["N", 0.1667, 0.6667, 0.4457], ["N", 0.3333, 1.0, 0.4457], ["N", 0.1667, 0.1667, 0.4457], ["N", 0.3333, 0.5, 0.4457], ["N", 0.5, 0.8333, 0.4457], ["N", 0.5, 0.3333, 0.4457], ["N", 0.6667, 0.6667, 0.4457], ["N", 0.8333, 1.0, 0.4457], ["N", 0.6667, 0.1667, 0.4457], ["N", 0.8333, 0.5, 0.4457], ["N", 0.0, 0.8333, 0.4457], ["N", 1.0, 0.3333, 0.4457], ["Ga", 0.1667, 0.6667, 0.4064], ["Ga", 0.3333, 1.0, 0.4064], ["Ga", 0.1667, 0.1667, 0.4064], ["Ga", 0.3333, 0.5, 0.4064], ["Ga", 0.5, 0.8333, 0.4064], ["Ga", 0.5, 0.3333, 0.4064], ["Ga", 0.6667, 0.6667, 0.4064], ["Ga", 0.8333, 1.0, 0.4064], ["Ga", 0.6667, 0.1667, 0.4064], ["Ga", 0.8333, 0.5, 0.4064], ["Ga", 0.0, 0.8333, 0.4064], ["Ga", 1.0, 0.3333, 0.4064], ["N", 0.0, 0.5, 0.3936], ["N", 0.1667, 0.8333, 0.3936], ["N", 0.0, 0.0, 0.3936], ["N", 0.1667, 0.3333, 0.3936], ["N", 0.3333, 0.6667, 0.3936], ["N", 0.3333, 0.1667, 0.3936], ["N", 0.5, 0.5, 0.3936], ["N", 0.6667, 0.8333, 0.3936], ["N", 0.5, 0.0, 0.3936], ["N", 0.6667, 0.3333, 0.3936], ["N", 0.8333, 0.6667, 0.3936], ["N", 0.8333, 0.1667, 0.3936], ["Ga", 0.0, 0.5, 0.3543], ["Ga", 0.1667, 0.8333, 0.3543], ["Ga", 0.0, 0.0, 0.3543], ["Ga", 0.1667, 0.3333, 0.3543], ["Ga", 0.3333, 0.6667, 0.3543], ["Ga", 0.3333, 0.1667, 0.3543], ["Ga", 0.5, 0.5, 0.3543], ["Ga", 0.6667, 0.8333, 0.3543], ["Ga", 0.5, 0.0, 0.3543], ["Ga", 0.6667, 0.3333, 0.3543], ["Ga", 0.8333, 0.6667, 0.3543], ["Ga", 0.8333, 0.1667, 0.3543], ["N", 0.1667, 0.6667, 0.3415], ["N", 0.3333, 1.0, 0.3415], ["N", 0.1667, 0.1667, 0.3415], ["N", 0.3333, 0.5, 0.3415], ["N", 0.5, 0.8333, 0.3415], ["N", 0.5, 0.3333, 0.3415], ["N", 0.6667, 0.6667, 0.3415], ["N", 0.8333, 1.0, 0.3415], ["N", 0.6667, 0.1667, 0.3415], ["N", 0.8333, 0.5, 0.3415], ["N", 0.0, 0.8333, 0.3415], ["N", 1.0, 0.3333, 0.3415], ["H", 0.3333, 1.0, 0.321], ["H", 0.1667, 0.1667, 0.321], ["H", 0.3333, 0.5, 0.321], ["H", 0.5, 0.8333, 0.321], ["H", 0.6667, 0.6667, 0.321], ["H", 0.6667, 0.1667, 0.321], ["H", 0.8333, 0.5, 0.321], ["H", 0.0, 0.8333, 0.321], ["H", 1.0, 0.3333, 0.321], ["Ga", 0.0041, 0.4992, 0.9984], ["Ga", 0.1687, 0.8331, 0.0023], ["Ga", 0.0008, 0.9951, 0.9976], ["Ga", 0.1652, 0.3319, 0.9999], ["Ga", 0.3347, 0.6648, 0.0007], ["Ga", 0.3317, 0.1669, 0.999], ["Ga", 0.4996, 0.4993, 0.0022], ["Ga", 0.6655, 0.8278, 0.998], ["Ga", 0.4999, 0.9971, 0.9991], ["Ga", 0.6693, 0.3331, 0.0058], ["Ga", 0.8306, 0.6631, 0.0002], ["Ga", 0.8408, 0.1686, 0.9969], ["N", 0.1666, 0.6651, 0.0134], ["N", 0.3361, 0.0036, 0.0129], ["N", 0.1636, 0.1629, 0.0124], ["N", 0.333, 0.4979, 0.0136], ["N", 0.5036, 0.8334, 0.0128], ["N", 0.5012, 0.3317, 0.0133], ["N", 0.6663, 0.6646, 0.0137], ["N", 0.8337, 0.9975, 0.0104], ["N", 0.6696, 0.1644, 0.0112], ["N", 0.837, 0.4989, 0.0133], ["N", 0.9988, 0.8296, 0.0128], ["N", 0.0009, 0.3335, 0.013], ["Ga", 0.1664, 0.6658, 0.0522], ["Ga", 0.3342, 0.0011, 0.0519], ["Ga", 0.1656, 0.1658, 0.0515], ["Ga", 0.3325, 0.4997, 0.0523], ["Ga", 0.501, 0.833, 0.0517], ["Ga", 0.4987, 0.3327, 0.0528], ["Ga", 0.6669, 0.6673, 0.0523], ["Ga", 0.8336, 0.9996, 0.0505], ["Ga", 0.6675, 0.1643, 0.0519], ["Ga", 0.8358, 0.5016, 0.0526], ["Ga", 0.9997, 0.8336, 0.0519], ["Ga", 0.0001, 0.3335, 0.0516], ["N", 0.0, 0.5, 0.0649], ["N", 0.1667, 0.8333, 0.0649], ["N", 0.0, 0.0, 0.0649], ["N", 0.1667, 0.3333, 0.0649], ["N", 0.3333, 0.6667, 0.0649], ["N", 0.3333, 0.1667, 0.0649], ["N", 0.5, 0.5, 0.0649], ["N", 0.6667, 0.8333, 0.0649], ["N", 0.5, 0.0, 0.0649], ["N", 0.6667, 0.3333, 0.0649], ["N", 0.8333, 0.6667, 0.0649], ["N", 0.8333, 0.1667, 0.0649], ["Ga", 0.0, 0.5, 0.1042], ["Ga", 0.1667, 0.8333, 0.1042], ["Ga", 0.0, 0.0, 0.1042], ["Ga", 0.1667, 0.3333, 0.1042], ["Ga", 0.3333, 0.6667, 0.1042], ["Ga", 0.3333, 0.1667, 0.1042], ["Ga", 0.5, 0.5, 0.1042], ["Ga", 0.6667, 0.8333, 0.1042], ["Ga", 0.5, 0.0, 0.1042], ["Ga", 0.6667, 0.3333, 0.1042], ["Ga", 0.8333, 0.6667, 0.1042], ["Ga", 0.8333, 0.1667, 0.1042], ["N", 0.1667, 0.6667, 0.117], ["N", 0.3333, 1.0, 0.117], ["N", 0.1667, 0.1667, 0.117], ["N", 0.3333, 0.5, 0.117], ["N", 0.5, 0.8333, 0.117], ["N", 0.5, 0.3333, 0.117], ["N", 0.6667, 0.6667, 0.117], ["N", 0.8333, 1.0, 0.117], ["N", 0.6667, 0.1667, 0.117], ["N", 0.8333, 0.5, 0.117], ["N", 0.0, 0.8333, 0.117], ["N", 1.0, 0.3333, 0.117], ["Ga", 0.1667, 0.6667, 0.1563], ["Ga", 0.3333, 1.0, 0.1563], ["Ga", 0.1667, 0.1667, 0.1563], ["Ga", 0.3333, 0.5, 0.1563], ["Ga", 0.5, 0.8333, 0.1563], ["Ga", 0.5, 0.3333, 0.1563], ["Ga", 0.6667, 0.6667, 0.1563], ["Ga", 0.8333, 1.0, 0.1563], ["Ga", 0.6667, 0.1667, 0.1563], ["Ga", 0.8333, 0.5, 0.1563], ["Ga", 0.0, 0.8333, 0.1563], ["Ga", 1.0, 0.3333, 0.1563], ["N", 0.0, 0.5, 0.1691], ["N", 0.1667, 0.8333, 0.1691], ["N", 0.0, 0.0, 0.1691], ["N", 0.1667, 0.3333, 0.1691], ["N", 0.3333, 0.6667, 0.1691], ["N", 0.3333, 0.1667, 0.1691], ["N", 0.5, 0.5, 0.1691], ["N", 0.6667, 0.8333, 0.1691], ["N", 0.5, 0.0, 0.1691], ["N", 0.6667, 0.3333, 0.1691], ["N", 0.8333, 0.6667, 0.1691], ["N", 0.8333, 0.1667, 0.1691], ["Ga", 0.0, 0.5, 0.2083], ["Ga", 0.1667, 0.8333, 0.2083], ["Ga", 0.0, 0.0, 0.2083], ["Ga", 0.1667, 0.3333, 0.2083], ["Ga", 0.3333, 0.6667, 0.2083], ["Ga", 0.3333, 0.1667, 0.2083], ["Ga", 0.5, 0.5, 0.2083], ["Ga", 0.6667, 0.8333, 0.2083], ["Ga", 0.5, 0.0, 0.2083], ["Ga", 0.6667, 0.3333, 0.2083], ["Ga", 0.8333, 0.6667, 0.2083], ["Ga", 0.8333, 0.1667, 0.2083], ["N", 0.1667, 0.6667, 0.2212], ["N", 0.3333, 1.0, 0.2212], ["N", 0.1667, 0.1667, 0.2212], ["N", 0.3333, 0.5, 0.2212], ["N", 0.5, 0.8333, 0.2212], ["N", 0.5, 0.3333, 0.2212], ["N", 0.6667, 0.6667, 0.2212], ["N", 0.8333, 1.0, 0.2212], ["N", 0.6667, 0.1667, 0.2212], ["N", 0.8333, 0.5, 0.2212], ["N", 0.0, 0.8333, 0.2212], ["N", 1.0, 0.3333, 0.2212], ["H", 0.3333, 1.0, 0.2416], ["H", 0.1667, 0.1667, 0.2416], ["H", 0.3333, 0.5, 0.2416], ["H", 0.5, 0.8333, 0.2416], ["H", 0.6667, 0.6667, 0.2416], ["H", 0.6667, 0.1667, 0.2416], ["H", 0.8333, 0.5, 0.2416], ["H", 0.0, 0.8333, 0.2416], ["H", 1.0, 0.3333, 0.2416], ["Ge", 0.335, 0.3673, 0.8439], ["O", 0.9652, 0.961, 0.6853], ["Ge", 0.8954, 0.5588, 0.944], ["O", 0.3293, 0.6787, 0.9645], ["Ge", 0.6306, 0.1075, 0.7089], ["O", 0.4828, 0.9802, 0.9626], ["O", 0.6789, 0.5392, 0.8101], ["O", 0.6742, 0.6749, 0.645], ["N", 0.5941, 0.342, 0.7774], ["O", 0.8223, 0.8725, 0.7318], ["O", 0.3257, 0.4049, 0.7], ["Ge", 0.0892, 0.3853, 0.8211], ["O", 0.9741, 0.1345, 0.6398], ["Ge", 0.2541, 0.238, 0.7183], ["N", 0.1736, 0.3481, 0.962], ["O", 0.3961, 0.8351, 0.6393], ["O", 0.8325, 0.5238, 0.6468], ["Ge", 0.4655, 0.6941, 0.7599], ["Ge", 0.6356, 0.5264, 0.775], ["O", 0.3082, 0.7955, 0.917], ["O", 0.1846, 0.9637, 0.914], ["Ge", 0.2549, 0.2876, 0.7817], ["O", 0.6519, 0.0189, 0.8213], ["N", 0.2622, 0.3984, 0.8129], ["Ge", 0.2821, 0.8891, 0.8474], ["N", 0.5195, 0.7426, 0.7265], ["Ge", 0.4991, 0.4647, 0.8959], ["O", 0.1449, 0.3292, 0.7643], ["O", 0.6562, 0.7866, 0.962], ["O", 0.0075, 0.4291, 0.7394], ["N", 0.1435, 0.5417, 0.6417], ["O", 0.6182, 0.6122, 0.9146], ["O", 0.1727, 0.9358, 0.8304], ["N", 0.3372, 0.2404, 0.7513], ["O", 0.0324, 0.3283, 0.9119], ["O", 0.4287, 0.0929, 0.6451], ["N", 0.4026, 0.5756, 0.6449], ["O", 0.1397, 0.3054, 0.5984], ["O", 0.4204, 0.498, 0.8676], ["Ge", 0.0064, 0.8376, 0.6127], ["O", 0.6762, 0.0364, 0.6438], ["N", 0.2863, 0.1351, 0.6927], ["O", 0.9594, 0.8088, 0.6466], ["O", 0.6331, 0.1829, 0.8901], ["Ge", 0.3412, 0.8277, 0.9511], ["O", 0.4968, 0.5603, 0.7723], ["N", 0.4284, 0.2709, 0.8319], ["O", 0.9239, 0.2388, 0.8133], ["O", 0.0728, 0.4996, 0.7982], ["Ge", 0.6036, 0.3523, 0.814], ["O", 0.6129, 0.2288, 0.6877], ["O", 0.4976, 0.3677, 0.6618], ["O", 0.2999, 0.5975, 0.5972], ["Ge", 0.8244, 0.4326, 0.617], ["O", 0.1695, 0.0481, 0.6409], ["N", 0.6709, 0.2701, 0.836], ["N", 0.997, 0.4909, 0.9603], ["O", 0.3635, 0.8352, 0.8246], ["Ge", 0.4085, 0.7971, 0.7131], ["O", 0.8662, 0.3278, 0.6415], ["O", 0.1708, 0.7593, 0.8696], ["Ge", 0.8083, 0.6611, 0.6589], ["O", 0.3515, 0.3587, 0.9154], ["Ge", 0.1224, 0.7436, 0.7048], ["Ge", 0.454, 0.1977, 0.6736], ["Ge", 0.9819, 0.2908, 0.7179], ["Ge", 0.3214, 0.0268, 0.6168], ["O", 0.8729, 0.1913, 0.9609], ["O", 0.1901, 0.8466, 0.9645], ["O", 0.7584, 0.6069, 0.7498], ["Ge", 0.9041, 0.0236, 0.7124], ["O", 0.2858, 0.6779, 0.6885], ["N", 0.8017, 0.6297, 0.9632], ["Ge", 0.131, 0.9912, 0.6756], ["Ge", 0.0173, 0.3418, 0.9474], ["O", 0.0238, 0.3492, 0.6848], ["O", 0.6697, 0.3441, 0.6001], ["O", 0.4898, 0.4925, 0.964], ["O", 0.769, 0.6447, 0.6928], ["O", 0.5123, 0.5104, 0.5992], ["O", 0.5516, 0.1251, 0.7383], ["N", 0.1758, 0.8623, 0.6028], ["Ge", 0.3124, 0.6753, 0.6547], ["Ge", 0.2257, 0.4627, 0.6208], ["O", 0.5094, 0.9506, 0.694], ["N", 0.6042, 0.8161, 0.6028], ["Ge", 0.3228, 0.3415, 0.9497], ["Ge", 0.1627, 0.7978, 0.9032], ["Ge", 0.556, 0.6513, 0.62], ["O", 0.1038, 0.4271, 0.8556], ["O", 0.9739, 0.501, 0.598], ["Ge", 0.6528, 0.6389, 0.9493], ["O", 0.0114, 0.9683, 0.9609], ["N", 0.8075, 0.1275, 0.7133], ["Ge", 0.971, 0.3409, 0.8804], ["O", 0.2641, 0.8072, 0.727], ["O", 0.3377, 0.2037, 0.9631], ["Ge", 0.8379, 0.158, 0.6305], ["O", 0.4739, 0.0067, 0.5991], ["O", 0.3902, 0.0425, 0.8651], ["N", 0.9968, 0.7139, 0.9226], ["N", 0.0669, 0.1833, 0.7207], ["Ge", 0.0751, 0.883, 0.9423], ["O", 0.9973, 0.5819, 0.6896], ["O", 0.192, 0.1964, 0.8533], ["O", 0.4384, 0.0566, 0.7881], ["Ge", 0.3751, 0.4212, 0.6664], ["Ge", 0.4976, 0.9446, 0.8021], ["Ge", 0.2383, 0.1129, 0.8281], ["O", 0.3069, 0.1638, 0.5996], ["Ge", 0.5491, 0.9259, 0.6205], ["Ge", 0.1234, 0.1578, 0.6211], ["O", 0.0112, 0.9999, 0.5991], ["Ge", 0.5361, 0.212, 0.8638], ["O", 0.7411, 0.4089, 0.9322], ["O", 0.2373, 0.3209, 0.6415], ["O", 0.2829, 0.6269, 0.7614], ["Ge", 0.1272, 0.4786, 0.7666], ["Ge", 0.7751, 0.1814, 0.834], ["O", 0.177, 0.1205, 0.7962], ["Ge", 0.8379, 0.7256, 0.7239], ["O", 0.1706, 0.8571, 0.6768], ["O", 0.8014, 0.1548, 0.5971], ["O", 0.8596, 0.6986, 0.5978], ["O", 0.893, 0.445, 0.8854], ["Ge", 0.7221, 0.3604, 0.899], ["O", 0.851, 0.1814, 0.8651], ["O", 0.5316, 0.8422, 0.7809], ["N", 0.5903, 0.3846, 0.881], ["Ge", 0.0028, 0.4677, 0.6658], ["O", 0.0154, 0.7818, 0.7251], ["Ge", 0.4706, 0.1806, 0.7613]]}, "structure_after_r2scan": {"lattice_angstrom": [[9.567, 5.524, 0.0], [-9.567, 5.524, 0.0], [0.0, 0.0, 49.865]], "sites_fractional": [["Ga", 0.9953, 0.5034, 0.5626], ["Ga", 0.1718, 0.8377, 0.5643], ["Ga", 0.9986, 0.9995, 0.5615], ["Ga", 0.1651, 0.3339, 0.5605], ["Ga", 0.3284, 0.6584, 0.5627], ["Ga", 0.3308, 0.1704, 0.5624], ["Ga", 0.5035, 0.5036, 0.5631], ["Ga", 0.6589, 0.8334, 0.5652], ["Ga", 0.498, 0.0031, 0.5614], ["Ga", 0.667, 0.3351, 0.5633], ["Ga", 0.835, 0.6716, 0.5617], ["Ga", 0.8331, 0.1687, 0.5616], ["N", 0.1659, 0.6685, 0.5506], ["N", 0.333, 0.0047, 0.5497], ["N", 0.1637, 0.1667, 0.5493], ["N", 0.3345, 0.4963, 0.5488], ["N", 0.4935, 0.8322, 0.5503], ["N", 0.4998, 0.3345, 0.5506], ["N", 0.6676, 0.6731, 0.5502], ["N", 0.8295, 0.9977, 0.5507], ["N", 0.6656, 0.1681, 0.5495], ["N", 0.8294, 0.5023, 0.5492], ["N", 0.0051, 0.8369, 0.5494], ["N", 0.9993, 0.3371, 0.5497], ["Ga", 0.1667, 0.6674, 0.5112], ["Ga", 0.3328, 0.0002, 0.5106], ["Ga", 0.1665, 0.1665, 0.5102], ["Ga", 0.3342, 0.4998, 0.5102], ["Ga", 0.4993, 0.8329, 0.511], ["Ga", 0.5003, 0.3338, 0.5111], ["Ga", 0.6668, 0.668, 0.511], ["Ga", 0.832, 0.9987, 0.511], ["Ga", 0.6663, 0.1672, 0.5105], ["Ga", 0.8326, 0.5002, 0.5105], ["Ga", 0.0012, 0.8336, 0.5106], ["Ga", 0.9998, 0.3342, 0.5105], ["N", 0.0, 0.5, 0.4978], ["N", 0.1667, 0.8333, 0.4978], ["N", 0.0, 0.0, 0.4978], ["N", 0.1667, 0.3333, 0.4978], ["N", 0.3333, 0.6667, 0.4978], ["N", 0.3333, 0.1667, 0.4978], ["N", 0.5, 0.5, 0.4978], ["N", 0.6667, 0.8333, 0.4978], ["N", 0.5, 0.0, 0.4978], ["N", 0.6667, 0.3333, 0.4978], ["N", 0.8333, 0.6667, 0.4978], ["N", 0.8333, 0.1667, 0.4978], ["Ga", 0.0, 0.5, 0.4585], ["Ga", 0.1667, 0.8333, 0.4585], ["Ga", 0.0, 0.0, 0.4585], ["Ga", 0.1667, 0.3333, 0.4585], ["Ga", 0.3333, 0.6667, 0.4585], ["Ga", 0.3333, 0.1667, 0.4585], ["Ga", 0.5, 0.5, 0.4585], ["Ga", 0.6667, 0.8333, 0.4585], ["Ga", 0.5, 0.0, 0.4585], ["Ga", 0.6667, 0.3333, 0.4585], ["Ga", 0.8333, 0.6667, 0.4585], ["Ga", 0.8333, 0.1667, 0.4585], ["N", 0.1667, 0.6667, 0.4457], ["N", 0.3333, 1.0, 0.4457], ["N", 0.1667, 0.1667, 0.4457], ["N", 0.3333, 0.5, 0.4457], ["N", 0.5, 0.8333, 0.4457], ["N", 0.5, 0.3333, 0.4457], ["N", 0.6667, 0.6667, 0.4457], ["N", 0.8333, 1.0, 0.4457], ["N", 0.6667, 0.1667, 0.4457], ["N", 0.8333, 0.5, 0.4457], ["N", 0.0, 0.8333, 0.4457], ["N", 1.0, 0.3333, 0.4457], ["Ga", 0.1667, 0.6667, 0.4064], ["Ga", 0.3333, 1.0, 0.4064], ["Ga", 0.1667, 0.1667, 0.4064], ["Ga", 0.3333, 0.5, 0.4064], ["Ga", 0.5, 0.8333, 0.4064], ["Ga", 0.5, 0.3333, 0.4064], ["Ga", 0.6667, 0.6667, 0.4064], ["Ga", 0.8333, 1.0, 0.4064], ["Ga", 0.6667, 0.1667, 0.4064], ["Ga", 0.8333, 0.5, 0.4064], ["Ga", 0.0, 0.8333, 0.4064], ["Ga", 1.0, 0.3333, 0.4064], ["N", 0.0, 0.5, 0.3936], ["N", 0.1667, 0.8333, 0.3936], ["N", 0.0, 0.0, 0.3936], ["N", 0.1667, 0.3333, 0.3936], ["N", 0.3333, 0.6667, 0.3936], ["N", 0.3333, 0.1667, 0.3936], ["N", 0.5, 0.5, 0.3936], ["N", 0.6667, 0.8333, 0.3936], ["N", 0.5, 0.0, 0.3936], ["N", 0.6667, 0.3333, 0.3936], ["N", 0.8333, 0.6667, 0.3936], ["N", 0.8333, 0.1667, 0.3936], ["Ga", 0.0, 0.5, 0.3543], ["Ga", 0.1667, 0.8333, 0.3543], ["Ga", 0.0, 0.0, 0.3543], ["Ga", 0.1667, 0.3333, 0.3543], ["Ga", 0.3333, 0.6667, 0.3543], ["Ga", 0.3333, 0.1667, 0.3543], ["Ga", 0.5, 0.5, 0.3543], ["Ga", 0.6667, 0.8333, 0.3543], ["Ga", 0.5, 0.0, 0.3543], ["Ga", 0.6667, 0.3333, 0.3543], ["Ga", 0.8333, 0.6667, 0.3543], ["Ga", 0.8333, 0.1667, 0.3543], ["N", 0.1667, 0.6667, 0.3415], ["N", 0.3333, 1.0, 0.3415], ["N", 0.1667, 0.1667, 0.3415], ["N", 0.3333, 0.5, 0.3415], ["N", 0.5, 0.8333, 0.3415], ["N", 0.5, 0.3333, 0.3415], ["N", 0.6667, 0.6667, 0.3415], ["N", 0.8333, 1.0, 0.3415], ["N", 0.6667, 0.1667, 0.3415], ["N", 0.8333, 0.5, 0.3415], ["N", 0.0, 0.8333, 0.3415], ["N", 1.0, 0.3333, 0.3415], ["H", 0.3333, 1.0, 0.321], ["H", 0.1667, 0.1667, 0.321], ["H", 0.3333, 0.5, 0.321], ["H", 0.5, 0.8333, 0.321], ["H", 0.6667, 0.6667, 0.321], ["H", 0.6667, 0.1667, 0.321], ["H", 0.8333, 0.5, 0.321], ["H", 0.0, 0.8333, 0.321], ["H", 1.0, 0.3333, 0.321], ["Ga", 0.0036, 0.4993, 0.9986], ["Ga", 0.1686, 0.8336, 0.0022], ["Ga", 0.0011, 0.9956, 0.9979], ["Ga", 0.1653, 0.3322, 0.9999], ["Ga", 0.3345, 0.6658, 0.0004], ["Ga", 0.3317, 0.1671, 0.9991], ["Ga", 0.4993, 0.4997, 0.0022], ["Ga", 0.6654, 0.8284, 0.9981], ["Ga", 0.4995, 0.9976, 0.999], ["Ga", 0.6692, 0.3338, 0.0053], ["Ga", 0.8302, 0.6636, 0.0004], ["Ga", 0.8409, 0.169, 0.9971], ["N", 0.1667, 0.6658, 0.0134], ["N", 0.336, 0.0038, 0.0129], ["N", 0.164, 0.1634, 0.0126], ["N", 0.3331, 0.4991, 0.0135], ["N", 0.5035, 0.834, 0.0128], ["N", 0.5012, 0.3323, 0.0133], ["N", 0.666, 0.6649, 0.0138], ["N", 0.8339, 0.9979, 0.0106], ["N", 0.6694, 0.165, 0.0111], ["N", 0.837, 0.4994, 0.0133], ["N", 0.999, 0.83, 0.0129], ["N", 0.0011, 0.3339, 0.0131], ["Ga", 0.1664, 0.666, 0.0521], ["Ga", 0.3342, 0.0012, 0.0519], ["Ga", 0.1656, 0.1659, 0.0515], ["Ga", 0.3325, 0.5, 0.0522], ["Ga", 0.5009, 0.8332, 0.0516], ["Ga", 0.4988, 0.3329, 0.0527], ["Ga", 0.6668, 0.6673, 0.0523], ["Ga", 0.8336, 0.9995, 0.0505], ["Ga", 0.6674, 0.1645, 0.0517], ["Ga", 0.8358, 0.5016, 0.0525], ["Ga", 0.9998, 0.8336, 0.0519], ["Ga", 0.0002, 0.3335, 0.0517], ["N", 0.0, 0.5, 0.0649], ["N", 0.1667, 0.8333, 0.0649], ["N", 0.0, 0.0, 0.0649], ["N", 0.1667, 0.3333, 0.0649], ["N", 0.3333, 0.6667, 0.0649], ["N", 0.3333, 0.1667, 0.0649], ["N", 0.5, 0.5, 0.0649], ["N", 0.6667, 0.8333, 0.0649], ["N", 0.5, 0.0, 0.0649], ["N", 0.6667, 0.3333, 0.0649], ["N", 0.8333, 0.6667, 0.0649], ["N", 0.8333, 0.1667, 0.0649], ["Ga", 0.0, 0.5, 0.1042], ["Ga", 0.1667, 0.8333, 0.1042], ["Ga", 0.0, 0.0, 0.1042], ["Ga", 0.1667, 0.3333, 0.1042], ["Ga", 0.3333, 0.6667, 0.1042], ["Ga", 0.3333, 0.1667, 0.1042], ["Ga", 0.5, 0.5, 0.1042], ["Ga", 0.6667, 0.8333, 0.1042], ["Ga", 0.5, 0.0, 0.1042], ["Ga", 0.6667, 0.3333, 0.1042], ["Ga", 0.8333, 0.6667, 0.1042], ["Ga", 0.8333, 0.1667, 0.1042], ["N", 0.1667, 0.6667, 0.117], ["N", 0.3333, 1.0, 0.117], ["N", 0.1667, 0.1667, 0.117], ["N", 0.3333, 0.5, 0.117], ["N", 0.5, 0.8333, 0.117], ["N", 0.5, 0.3333, 0.117], ["N", 0.6667, 0.6667, 0.117], ["N", 0.8333, 1.0, 0.117], ["N", 0.6667, 0.1667, 0.117], ["N", 0.8333, 0.5, 0.117], ["N", 0.0, 0.8333, 0.117], ["N", 1.0, 0.3333, 0.117], ["Ga", 0.1667, 0.6667, 0.1563], ["Ga", 0.3333, 1.0, 0.1563], ["Ga", 0.1667, 0.1667, 0.1563], ["Ga", 0.3333, 0.5, 0.1563], ["Ga", 0.5, 0.8333, 0.1563], ["Ga", 0.5, 0.3333, 0.1563], ["Ga", 0.6667, 0.6667, 0.1563], ["Ga", 0.8333, 1.0, 0.1563], ["Ga", 0.6667, 0.1667, 0.1563], ["Ga", 0.8333, 0.5, 0.1563], ["Ga", 0.0, 0.8333, 0.1563], ["Ga", 1.0, 0.3333, 0.1563], ["N", 0.0, 0.5, 0.1691], ["N", 0.1667, 0.8333, 0.1691], ["N", 0.0, 0.0, 0.1691], ["N", 0.1667, 0.3333, 0.1691], ["N", 0.3333, 0.6667, 0.1691], ["N", 0.3333, 0.1667, 0.1691], ["N", 0.5, 0.5, 0.1691], ["N", 0.6667, 0.8333, 0.1691], ["N", 0.5, 0.0, 0.1691], ["N", 0.6667, 0.3333, 0.1691], ["N", 0.8333, 0.6667, 0.1691], ["N", 0.8333, 0.1667, 0.1691], ["Ga", 0.0, 0.5, 0.2083], ["Ga", 0.1667, 0.8333, 0.2083], ["Ga", 0.0, 0.0, 0.2083], ["Ga", 0.1667, 0.3333, 0.2083], ["Ga", 0.3333, 0.6667, 0.2083], ["Ga", 0.3333, 0.1667, 0.2083], ["Ga", 0.5, 0.5, 0.2083], ["Ga", 0.6667, 0.8333, 0.2083], ["Ga", 0.5, 0.0, 0.2083], ["Ga", 0.6667, 0.3333, 0.2083], ["Ga", 0.8333, 0.6667, 0.2083], ["Ga", 0.8333, 0.1667, 0.2083], ["N", 0.1667, 0.6667, 0.2212], ["N", 0.3333, 1.0, 0.2212], ["N", 0.1667, 0.1667, 0.2212], ["N", 0.3333, 0.5, 0.2212], ["N", 0.5, 0.8333, 0.2212], ["N", 0.5, 0.3333, 0.2212], ["N", 0.6667, 0.6667, 0.2212], ["N", 0.8333, 1.0, 0.2212], ["N", 0.6667, 0.1667, 0.2212], ["N", 0.8333, 0.5, 0.2212], ["N", 0.0, 0.8333, 0.2212], ["N", 1.0, 0.3333, 0.2212], ["H", 0.3333, 1.0, 0.2416], ["H", 0.1667, 0.1667, 0.2416], ["H", 0.3333, 0.5, 0.2416], ["H", 0.5, 0.8333, 0.2416], ["H", 0.6667, 0.6667, 0.2416], ["H", 0.6667, 0.1667, 0.2416], ["H", 0.8333, 0.5, 0.2416], ["H", 0.0, 0.8333, 0.2416], ["H", 1.0, 0.3333, 0.2416], ["Ge", 0.3363, 0.3664, 0.8442], ["O", 0.9739, 0.9604, 0.6857], ["Ge", 0.894, 0.5583, 0.9439], ["O", 0.3274, 0.6807, 0.9643], ["Ge", 0.6371, 0.1037, 0.71], ["O", 0.4811, 0.9824, 0.9625], ["O", 0.6839, 0.5372, 0.811], ["O", 0.6896, 0.7005, 0.6455], ["N", 0.5977, 0.3394, 0.7786], ["O", 0.8257, 0.8711, 0.7315], ["O", 0.3299, 0.4044, 0.7002], ["Ge", 0.0867, 0.3762, 0.8216], ["O", 0.9832, 0.1398, 0.6402], ["Ge", 0.2624, 0.2392, 0.719], ["N", 0.1739, 0.3485, 0.9622], ["O", 0.4071, 0.8375, 0.6402], ["O", 0.8082, 0.5128, 0.6467], ["Ge", 0.4672, 0.6908, 0.7625], ["Ge", 0.6381, 0.523, 0.7761], ["O", 0.3054, 0.7972, 0.9167], ["O", 0.1821, 0.9651, 0.914], ["Ge", 0.2705, 0.2984, 0.7815], ["O", 0.6478, 0.0119, 0.8239], ["N", 0.263, 0.3981, 0.8135], ["Ge", 0.2795, 0.8866, 0.8469], ["N", 0.5149, 0.7281, 0.7287], ["Ge", 0.4999, 0.4635, 0.896], ["O", 0.1743, 0.3498, 0.762], ["O", 0.6538, 0.7853, 0.9622], ["O", 0.0213, 0.4348, 0.739], ["N", 0.1555, 0.5413, 0.6419], ["O", 0.6177, 0.6122, 0.9147], ["O", 0.1746, 0.9364, 0.8291], ["N", 0.3499, 0.2441, 0.7513], ["O", 0.0339, 0.3269, 0.9123], ["O", 0.4344, 0.0938, 0.6454], ["N", 0.4116, 0.5736, 0.6448], ["O", 0.1473, 0.3066, 0.5986], ["O", 0.419, 0.4966, 0.8681], ["Ge", 0.0096, 0.8363, 0.6134], ["O", 0.6837, 0.0415, 0.6441], ["N", 0.2936, 0.137, 0.6929], ["O", 0.9689, 0.7996, 0.6474], ["O", 0.6287, 0.1777, 0.8914], ["Ge", 0.3399, 0.8297, 0.9507], ["O", 0.4939, 0.551, 0.7744], ["N", 0.4309, 0.2702, 0.8326], ["O", 0.9221, 0.2264, 0.8148], ["O", 0.0623, 0.4837, 0.7981], ["Ge", 0.6075, 0.3501, 0.8152], ["O", 0.6178, 0.2239, 0.6886], ["O", 0.5075, 0.3693, 0.6631], ["O", 0.3109, 0.5995, 0.5974], ["Ge", 0.8252, 0.434, 0.6179], ["O", 0.1733, 0.0445, 0.6412], ["N", 0.6725, 0.2669, 0.8374], ["N", 0.9941, 0.489, 0.9606], ["O", 0.3612, 0.8293, 0.8248], ["Ge", 0.4113, 0.7887, 0.7145], ["O", 0.8764, 0.3333, 0.6422], ["O", 0.1654, 0.7591, 0.8693], ["Ge", 0.8085, 0.6605, 0.6591], ["O", 0.3516, 0.3569, 0.9155], ["Ge", 0.1228, 0.7372, 0.7049], ["Ge", 0.4616, 0.1976, 0.6742], ["Ge", 0.9924, 0.291, 0.7189], ["Ge", 0.3238, 0.0267, 0.6175], ["O", 0.8739, 0.191, 0.9612], ["O", 0.1883, 0.8473, 0.9645], ["O", 0.7559, 0.6056, 0.7503], ["Ge", 0.9122, 0.0238, 0.7127], ["O", 0.2965, 0.6735, 0.6886], ["N", 0.8004, 0.6291, 0.9634], ["Ge", 0.1401, 0.9916, 0.6763], ["Ge", 0.0174, 0.342, 0.9475], ["O", 0.0377, 0.3472, 0.6855], ["O", 0.6735, 0.3381, 0.6002], ["O", 0.4891, 0.4922, 0.9641], ["O", 0.768, 0.6406, 0.693], ["O", 0.5272, 0.5164, 0.5995], ["O", 0.5597, 0.1214, 0.7396], ["N", 0.1795, 0.8639, 0.6029], ["Ge", 0.3245, 0.676, 0.6549], ["Ge", 0.2369, 0.4631, 0.6208], ["O", 0.5155, 0.9444, 0.696], ["N", 0.6103, 0.8203, 0.6029], ["Ge", 0.3224, 0.341, 0.9496], ["Ge", 0.1595, 0.7994, 0.9027], ["Ge", 0.5665, 0.6568, 0.6203], ["O", 0.1007, 0.4235, 0.8558], ["O", 0.9758, 0.5068, 0.5988], ["Ge", 0.652, 0.6387, 0.9494], ["O", 0.0104, 0.9683, 0.9613], ["N", 0.8164, 0.1291, 0.7141], ["Ge", 0.9701, 0.3385, 0.881], ["O", 0.2607, 0.791, 0.7276], ["O", 0.337, 0.2035, 0.9633], ["Ge", 0.8462, 0.1618, 0.6309], ["O", 0.4773, 0.0074, 0.5994], ["O", 0.3875, 0.0377, 0.8653], ["N", 0.9953, 0.714, 0.9227], ["N", 0.0735, 0.1808, 0.7223], ["Ge", 0.0727, 0.8832, 0.9422], ["O", 0.0012, 0.5793, 0.6877], ["O", 0.1932, 0.1948, 0.8533], ["O", 0.4446, 0.0542, 0.7889], ["Ge", 0.3818, 0.4191, 0.6667], ["Ge", 0.4997, 0.9391, 0.8031], ["Ge", 0.2402, 0.114, 0.8276], ["O", 0.3083, 0.1639, 0.6001], ["Ge", 0.557, 0.9308, 0.6207], ["Ge", 0.131, 0.1582, 0.6213], ["O", 0.0139, 0.9995, 0.5999], ["Ge", 0.534, 0.2076, 0.8646], ["O", 0.7387, 0.407, 0.9328], ["O", 0.2464, 0.3198, 0.6416], ["O", 0.2898, 0.6415, 0.7679], ["Ge", 0.1367, 0.4854, 0.7672], ["Ge", 0.774, 0.1755, 0.8354], ["O", 0.1869, 0.1285, 0.7952], ["Ge", 0.8372, 0.7218, 0.7241], ["O", 0.1814, 0.8587, 0.6782], ["O", 0.8077, 0.1577, 0.5975], ["O", 0.8615, 0.701, 0.598], ["O", 0.8921, 0.4419, 0.8867], ["Ge", 0.7194, 0.3557, 0.8997], ["O", 0.8487, 0.1769, 0.8668], ["O", 0.5462, 0.841, 0.783], ["N", 0.5891, 0.381, 0.8817], ["Ge", 0.018, 0.4639, 0.666], ["O", 0.013, 0.7702, 0.7253], ["Ge", 0.4769, 0.1787, 0.762]]}, "definitions": "The barrier for holes is the channel's valence edge less the insulator's, and that for electrons is the insulator's conduction edge less the channel's. By our own rule, the glass's valence edge passes over one filled level for every 20 anions, which in oxides usually puts it 0.2 to 0.7 eV under the highest, and with nitrogen can put it further. Its conduction edge passes over up to as many empty levels that are spread over fewer than ten atoms.", "run_times": ["r²SCAN and HSE06 on the channel's crystal (4 atoms): 11 s on 16 vCPUs (Intel Xeon).", "melt, quench and vibrations of the glass with PET-MAD, 6 runs (118 atoms): 2,355 to 3,164 s each on 4 vCPUs (AMD EPYC, Intel Xeon).", "r²SCAN relaxation of the glass in the DFT code, 6 runs (118 atoms): 177 to 550 s each on 16 vCPUs (AMD EPYC, Intel Xeon).", "levels of the glass in the DFT code, once with HSE06 and twice with dielectric-dependent PBE0, 6 runs (118 atoms): 454 to 1,623 s each on 16 vCPUs (AMD EPYC, Intel Xeon).", "melt and quench of the insulator on the channel with PET-MAD, 10 runs (300 atoms): 573 to 1,973 s each on 16 vCPUs (AMD EPYC, Intel Xeon).", "r²SCAN relaxation of the stack in the DFT code, 10 runs (390 atoms): 451 to 2,076 s each on 16 vCPUs (AMD EPYC, Intel Xeon)."]}